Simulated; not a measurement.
{"material": "amorphous SiO₂/largely crystalline HfO₂ with an oxide layer of 75% Sn and 25% Na", "family": "dipole layers between amorphous silica and largely crystalline hafnia", "design": {"dopant": "Na", "codopant": "Sn", "share": 75}, "added_cations_1e14_per_cm2": {"Na": 1.81, "Sn": 5.44}, "method": "Learned potentials made this structure. NEP89 quenched the two films, and PET-MAD relaxed them, and then, with every mass set to 25 u, melted the middle of the stack at 5000 K, held it at 3200 K for 4.5 ps, cooled it to 1400 K in 9 ps and then to 100 K, and relaxed it. r²SCAN at 500 eV (PAW, Γ point, dipole correction) then relaxed it for up to 12 steps, towards 0.12 eV/Å. Atoms tagged 0 stayed where the potentials put them, and those tagged 2 moved as one body. The undoped stacks' and crystalline oxides' values were calculated beforehand in the DFT code, with the same PAW files. A threshold shift is the vacuum step of a blank, which is the same stack with a layer of HfO₂, less this stack's.", "check_against_measurements": "This method missed its check: for six elements, differences between mean shifts were 0.32 V off, where 0.25 was allowed and predicting no change gives 0.44. That supports a large change's direction, and not its size. The other quantities are unchecked. No measured shift was compared for Na. No measured shift was compared for Sn.", "limits": "There is no silicon channel, gate metal or fixed charge, and the layer was put at the interface by hand. The potentials have no explicit long-range electrostatics. PET-MAD's energies favour large dipoles more than r²SCAN's do, so it probably exaggerates differences between layers. The slab's free faces can set its gap. The melt's height is fixed by an assumed volume for each oxide, which the added thickness mostly repeats.", "note": "This is one small glass. Its step scatters from glass to glass by 0.6 to 1.2 V, depending on the layer, so only the mean of many is a prediction. A state's shares are as the DFT code divides it among the atoms, and another division would give other shares.", "zero_of_the_shifts": "The blank only adds HfO₂ to HfO₂, which should shift nothing, yet its vacuum step lies 0.26 ± 0.05 V from that of the stack with no layer, for an unknown cause. So the zero of these shifts is unsure by about that much, and those from the blank were mostly more negative than the measured ones.", "threshold_shift_of_all_cells_V": {"mean": -0.454, "standard_error": 0.077, "cells": 123, "mean_from_the_stack_with_no_layer": -0.196}, "r2SCAN": {"vacuum_step_hafnia_less_silica_eV": -1.125, "slab_gap_eV": 2.79, "highest_filled_state_shares": {"Si": 0.0, "O": 0.95, "Hf": 0.05, "Na": 0.0, "Sn": 0.0}, "lowest_empty_state_shares": {"Si": 0.05, "O": 0.6, "Hf": 0.02, "Na": 0.01, "Sn": 0.33}, "threshold_shift_V": -0.716, "largest_force_left_eV_per_angstrom": 0.096, "dopants": {"Na": {"effective_coordination_number": 5.28, "oxygen_bond_angstrom": 2.522, "share_of_its_oxygens_on_Si": 0.77, "share_of_its_oxygens_on_Hf": 0.46}, "Sn": {"effective_coordination_number": 4.53, "oxygen_bond_angstrom": 1.999, "share_of_its_oxygens_on_Si": 0.79, "share_of_its_oxygens_on_Hf": 0.25}}, "Si_O_Si_bridges": 37, "oxygens_on_one_Si": 23, "O_O_bonds": 0}, "structure_from_the_learned_potentials": {"cell_angstrom": [10.5, 10.5, 29.0], "elements": "Si O O O O Si Si O O O Si O Si O O Si Si O Si Si O O O O O O O Si O O Si O O O O O O O Si O Si Si O O Si O Si O O O O Si O O O O Si O O O Si O O Si O O Si O O Si Si Si O O O O Hf O O Hf Hf O O O O O Hf O O O O O Hf O O O Hf O O O O O O Hf O O Hf Hf Hf O O O O O Hf O O Hf Hf Hf O O Hf O O Hf O O O O Hf Hf O O Hf O Hf O Hf Hf O Hf Hf O O O O O Na Sn O Na Sn O Sn O O O Sn O O O Sn O Sn", "tags": "111110100100100011010101010011010011110010011010100100100001111001011011112111211211121112121122212211112122121221111112222221212122112222122222111111111111111111111", "positions_angstrom": [[0.01, 2.45, 11.868], [0.165, 9.17, 12.32], [4.146, 7.716, 12.017], [9.159, 8.049, 18.026], [0.27, 3.973, 12.364], [1.683, 9.349, 5.932], [9.27, 6.649, 9.644], [3.358, 4.165, 8.528], [4.925, 0.256, 5.69], [8.912, 7.677, 10.878], [9.61, 0.079, 6.116], [5.833, 0.377, 8.156], [3.14, 1.738, 11.462], [0.012, 7.313, 8.808], [5.95, 8.423, 5.36], [5.747, 9.278, 8.426], [8.165, 2.222, 10.056], [4.134, 2.726, 12.257], [7.364, 8.308, 6.204], [8.031, 0.974, 12.645], [2.105, 6.207, 7.776], [5.701, 0.094, 18.061], [8.967, 1.576, 5.938], [2.624, 8.407, 10.093], [4.511, 8.769, 7.481], [5.348, 8.706, 9.889], [7.072, 8.589, 7.788], [4.584, 9.181, 5.887], [7.039, 3.281, 10.556], [3.315, 0.168, 11.944], [1.116, 0.447, 8.237], [9.562, 1.549, 12.848], [8.209, 4.13, 6.629], [3.106, 8.949, 5.209], [0.344, 6.578, 12.335], [6.112, 5.411, 12.136], [7.812, 0.888, 11.013], [7.696, 10.095, 13.421], [8.014, 2.541, 6.86], [8.266, 6.064, 8.529], [2.068, 9.388, 15.66], [0.682, 6.831, 7.404], [0.907, 7.991, 6.326], [2.74, 7.42, 17.726], [9.765, 7.813, 12.291], [1.533, 2.036, 8.222], [8.796, 2.491, 16.312], [8.243, 2.182, 8.432], [1.752, 5.203, 10.414], [2.145, 10.183, 7.244], [6.48, 2.259, 6.453], [7.579, 8.714, 14.31], [10.131, 0.107, 7.674], [10.202, 5.732, 6.748], [6.95, 2.057, 13.295], [7.892, 6.78, 6.035], [8.597, 5.654, 6.979], [3.987, 2.076, 7.262], [8.492, 9.428, 5.797], [9.7, 5.288, 10.394], [3.794, 3.96, 14.915], [3.982, 6.336, 9.654], [9.721, 2.531, 10.461], [5.31, 1.259, 6.894], [0.48, 10.253, 5.238], [3.483, 1.905, 9.89], [3.064, 2.584, 8.46], [0.965, 0.056, 9.77], [8.8, 7.786, 13.627], [2.675, 5.5, 9.095], [4.08, 7.776, 10.394], [0.451, 5.248, 11.4], [3.692, 4.709, 16.431], [5.749, 2.873, 17.814], [2.134, 9.304, 21.977], [0.708, 5.45, 16.508], [7.394, 9.212, 17.989], [4.133, 2.307, 15.517], [9.132, 9.304, 21.976], [4.0, 9.324, 18.286], [2.245, 6.704, 19.658], [3.884, 8.978, 23.79], [3.885, 7.959, 19.89], [0.557, 7.894, 19.694], [0.281, 0.184, 20.139], [2.129, 1.331, 21.776], [0.387, 4.223, 18.316], [0.321, 5.417, 20.09], [4.045, 5.419, 20.128], [5.633, 4.052, 21.976], [5.422, 3.999, 14.366], [9.134, 4.056, 21.979], [5.685, 6.882, 19.664], [5.646, 8.086, 17.966], [3.882, 1.285, 23.73], [0.382, 6.537, 23.74], [3.884, 10.416, 22.259], [2.268, 7.983, 14.806], [7.383, 6.536, 23.735], [2.134, 4.055, 21.974], [5.766, 5.391, 18.226], [9.061, 0.107, 18.174], [7.362, 0.208, 20.116], [5.674, 1.403, 19.598], [0.386, 3.726, 23.789], [7.721, 8.848, 15.904], [5.633, 7.831, 23.366], [0.382, 10.418, 22.26], [7.412, 4.201, 18.446], [7.382, 3.726, 23.791], [3.827, 2.599, 19.574], [0.382, 8.979, 23.789], [9.131, 1.332, 21.779], [3.99, 0.156, 20.075], [4.093, 4.212, 18.424], [6.1, 8.05, 14.018], [0.707, 9.126, 16.493], [9.09, 1.478, 19.683], [9.16, 6.787, 19.652], [9.132, 7.832, 23.366], [9.134, 6.583, 21.782], [3.884, 6.535, 23.738], [5.632, 2.58, 23.365], [5.63, 1.331, 21.779], [0.382, 1.285, 23.732], [2.071, 1.454, 19.599], [7.381, 8.977, 23.79], [7.416, 7.99, 19.747], [5.631, 6.579, 21.782], [9.102, 5.332, 18.197], [9.133, 2.58, 23.365], [2.132, 7.833, 23.37], [1.725, 2.519, 17.596], [7.427, 5.459, 20.135], [0.383, 5.17, 22.267], [5.634, 9.302, 21.974], [3.884, 5.169, 22.264], [7.384, 1.284, 23.736], [0.21, 9.413, 18.401], [7.384, 5.168, 22.264], [2.132, 6.583, 21.785], [2.133, 2.58, 23.362], [7.384, 10.418, 22.262], [3.883, 3.726, 23.79], [2.23, 4.962, 18.578], [2.095, 10.332, 18.417], [1.842, 0.28, 14.786], [1.524, 1.868, 11.754], [4.347, 9.921, 13.951], [2.385, 6.352, 16.034], [7.742, 3.805, 16.175], [9.606, 7.1, 16.021], [6.104, 2.54, 15.764], [3.544, 5.642, 14.247], [5.046, 6.545, 13.288], [0.39, 2.687, 19.76], [2.263, 3.507, 14.504], [3.536, 9.636, 16.323], [1.729, 9.65, 11.268], [9.152, 2.765, 17.911], [7.674, 1.326, 15.994], [7.378, 2.727, 19.809], [5.984, 3.463, 12.239], [10.167, 2.39, 15.521], [1.645, 2.043, 15.666]]}, "structure_after_r2SCAN": {"cell_angstrom": [10.5, 10.5, 29.0], "elements": "Si O O O O Si Si O O O Si O Si O O Si Si O Si Si O O O O O O O Si O O Si O O O O O O O Si O Si Si O O Si O Si O O O O Si O O O O Si O O O Si O O Si O O Si O O Si Si Si O O O O Hf O O Hf Hf O O O O O Hf O O O O O Hf O O O Hf O O O O O O Hf O O Hf Hf Hf O O O O O Hf O O Hf Hf Hf O O Hf O O Hf O O O O Hf Hf O O Hf O Hf O Hf Hf O Hf Hf O O O O O Na Sn O Na Sn O Sn O O O Sn O O O Sn O Sn", "tags": "111110100100100011010101010011010011110010011010100100100001111001011011112111211211121112121122212211112122121221111112222221212122112222122222111111111111111111111", "positions_angstrom": [[0.207, 2.407, 11.826], [0.333, 9.165, 12.286], [4.35, 7.758, 11.98], [9.826, 8.091, 17.771], [0.349, 3.936, 12.344], [1.683, 9.349, 5.932], [9.285, 6.632, 9.644], [3.358, 4.165, 8.528], [4.925, 0.256, 5.69], [8.997, 7.678, 10.878], [9.61, 0.079, 6.116], [5.833, 0.377, 8.156], [3.365, 1.766, 11.431], [0.012, 7.313, 8.808], [5.95, 8.423, 5.36], [5.747, 9.278, 8.426], [8.376, 2.197, 10.03], [4.448, 2.722, 12.135], [7.364, 8.308, 6.204], [8.248, 0.908, 12.567], [2.105, 6.207, 7.776], [6.361, 0.134, 17.743], [8.967, 1.576, 5.938], [2.672, 8.389, 10.143], [4.511, 8.769, 7.481], [5.391, 8.708, 9.879], [7.072, 8.589, 7.788], [4.584, 9.181, 5.887], [7.349, 3.324, 10.562], [3.559, 0.183, 11.834], [1.116, 0.447, 8.237], [9.771, 1.464, 12.769], [8.209, 4.13, 6.629], [3.106, 8.949, 5.209], [0.489, 6.558, 12.272], [6.338, 5.475, 11.897], [7.99, 0.86, 10.947], [7.875, 10.022, 13.292], [8.014, 2.541, 6.86], [8.266, 6.064, 8.529], [2.77, 9.312, 15.377], [0.682, 6.831, 7.404], [0.907, 7.991, 6.326], [3.49, 7.372, 17.42], [9.945, 7.81, 12.223], [1.533, 2.036, 8.222], [9.454, 2.447, 16.0], [8.243, 2.182, 8.432], [1.777, 5.141, 10.39], [2.145, 10.183, 7.244], [6.48, 2.259, 6.453], [7.886, 8.687, 14.262], [10.131, 0.107, 7.674], [10.202, 5.732, 6.748], [7.184, 2.003, 13.227], [7.892, 6.78, 6.035], [8.597, 5.654, 6.979], [3.987, 2.076, 7.262], [8.492, 9.428, 5.797], [9.725, 5.272, 10.396], [4.335, 3.895, 14.712], [3.993, 6.33, 9.646], [9.954, 2.459, 10.389], [5.31, 1.259, 6.894], [0.48, 10.253, 5.238], [3.559, 1.904, 9.844], [3.064, 2.584, 8.46], [1.018, 0.035, 9.772], [9.045, 7.726, 13.58], [2.675, 5.5, 9.095], [4.138, 7.764, 10.379], [0.497, 5.212, 11.376], [4.311, 4.684, 16.185], [6.437, 2.88, 17.492], [2.867, 9.285, 21.652], [1.347, 5.424, 16.233], [8.081, 9.288, 17.882], [4.762, 2.266, 15.278], [9.865, 9.285, 21.65], [4.705, 9.319, 17.982], [2.957, 6.691, 19.354], [4.617, 8.959, 23.465], [4.571, 7.954, 19.596], [1.279, 7.872, 19.364], [1.013, 0.172, 19.819], [2.863, 1.313, 21.45], [1.071, 4.227, 18.01], [1.002, 5.403, 19.767], [4.771, 5.411, 19.813], [6.366, 4.034, 21.651], [5.956, 4.051, 14.175], [9.867, 4.037, 21.654], [6.384, 6.868, 19.363], [6.364, 8.122, 17.746], [4.616, 1.266, 23.405], [1.115, 6.518, 23.415], [4.618, 10.398, 21.934], [2.989, 7.926, 14.518], [8.116, 6.517, 23.41], [2.867, 4.037, 21.649], [6.468, 5.399, 17.896], [9.827, 0.154, 17.841], [8.078, 0.161, 19.735], [6.363, 1.416, 19.276], [1.119, 3.707, 23.464], [8.2, 8.909, 15.795], [6.366, 7.813, 23.041], [1.115, 10.4, 21.935], [8.108, 4.203, 18.116], [8.115, 3.707, 23.466], [4.536, 2.589, 19.264], [1.115, 8.961, 23.464], [9.864, 1.313, 21.454], [4.694, 0.147, 19.754], [4.794, 4.209, 18.133], [6.406, 8.009, 14.04], [1.424, 9.002, 16.212], [9.828, 1.498, 19.359], [9.859, 6.776, 19.345], [9.865, 7.813, 23.041], [9.867, 6.564, 21.456], [4.618, 6.517, 23.413], [6.366, 2.562, 23.04], [6.364, 1.312, 21.454], [1.116, 1.267, 23.407], [2.778, 1.438, 19.285], [8.114, 8.958, 23.465], [8.12, 7.965, 19.533], [6.364, 6.56, 21.457], [9.779, 5.353, 17.857], [9.866, 2.562, 23.04], [2.865, 7.814, 23.044], [2.402, 2.489, 17.316], [8.142, 5.426, 19.808], [1.116, 5.152, 21.941], [6.367, 9.284, 21.648], [4.617, 5.151, 21.939], [8.117, 1.266, 23.411], [0.917, 9.4, 18.098], [8.117, 5.149, 21.939], [2.865, 6.564, 21.46], [2.866, 2.562, 23.036], [8.117, 10.4, 21.937], [4.616, 3.708, 23.464], [2.919, 4.928, 18.312], [2.798, 10.339, 18.074], [2.47, 0.185, 14.496], [1.745, 1.871, 11.79], [4.924, 9.975, 13.619], [3.006, 6.324, 15.771], [8.409, 3.76, 15.81], [10.13, 7.009, 15.786], [6.749, 2.492, 15.453], [3.974, 5.534, 14.006], [5.383, 6.609, 13.133], [1.087, 2.68, 19.458], [2.825, 3.409, 14.297], [4.232, 9.622, 16.012], [1.892, 9.736, 11.277], [9.844, 2.789, 17.58], [8.323, 1.288, 15.729], [8.089, 2.707, 19.47], [6.269, 3.529, 12.165], [10.829, 2.258, 15.228], [2.284, 1.915, 15.43]]}, "run_times": ["melt and quench of 2 cells with the learned potential PET-MAD, 64 runs (165 atoms): 2,116 to 9,102 s each on 4 vCPUs (AMD EPYC, Intel Xeon).", "r²SCAN relaxation, 128 runs (165 atoms): 138 to 1,027 s each on 16 vCPUs (AMD EPYC, Intel Xeon).", "HSE06 single point, 4 runs (165 atoms): 750 to 912 s each on 16 vCPUs (Intel Xeon)."]}